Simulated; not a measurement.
{"material": "amorphous Si₄₄Ta₄₀La₁₆ oxynitride with 9% N", "family": "silicate, aluminate and oxynitride glasses", "design": {"Al": 0, "Mg": 0, "Sr": 0, "La": 16, "Y": 0, "Sc": 0, "Ta": 40, "Ti": 0, "nitrogen": 9}, "nominal_atomic_percent": {"Si": 14.53, "Ta": 13.21, "La": 5.28, "O": 60.95, "N": 6.03}, "method": "A learned potential (a NEP fitted to r²SCAN) cooled 16 melts of about 400 atoms from 3627 K at 7 K/ps in LAMMPS. Anions were kept from pairing in the melts, and any percentage of N in the name is of the anions. The densities and neighbours are the potential's, at 300 K, over the 16 that stayed amorphous. The mean coordination counts the anions around a cation, which lie within 3.2 Å of La, 2.1 Å of Si and 2.6 Å of Ta, or 0.1 Å more for nitrogen. The neighbours are counted in the same way. The rest are means over small cells, which the potential quenched faster. r²SCAN in the DFT code relaxed the atoms without spin, in a cell whose volume the potential had set, and HSE06 was run on the result. A gap lies between a cell's highest filled and lowest empty levels at Γ, so tail and defect states count. The formation energy is from the elements' crystals and O₂ and N₂ molecules, with no correction. The quench is many orders of magnitude faster than any real melt's, and the glass has no hydrogen or pores, so a deposited film may be denser or lighter. This composition may crystallise, unmix or lose nitrogen when it is really melted.", "check_against_measurements": {"summary": "This method's density was compared with 56 measurements on bulk silicate, aluminate and oxynitride glasses, of which 23 were new after the potential's last refit. It was 4% low on average and 11% low at worst, in the only glass with Ta, and a change between two glasses was off by 3.7% (root mean square). Only one glass had Ti, and every one with nitrogen also had Mg, Sr, Sc, Y or La. The number density is the same quantity over the known mean mass, so it has the same errors. No deposited film was compared, and nor was any gap, formation energy or coordination number.", "properties": {"density": {"bar": "met", "least_change_taken_as_resolved": "8%"}, "number density": {"bar": "met", "least_change_taken_as_resolved": "8%"}}}, "density_g_per_cm3": {"mean": 5.128, "standard_error": 0.03}, "atoms_per_nm3": {"mean": 67.258, "standard_error": 0.389}, "mean_coordination": {"mean": 5.088, "standard_error": 0.014}, "formation_energy_ev_per_atom": {"mean": -2.852, "standard_error": 0.005}, "r2scan_gap_ev": {"mean": 3.384, "standard_error": 0.128}, "hse06_gap_ev": {"mean": 4.323, "standard_error": 0.132}, "each_glass_density_g_per_cm3": [5.06, 5.196, 5.177, 4.909, 5.276, 5.385, 5.076, 5.094, 5.103, 5.123, 5.065, 5.148, 5.021, 4.977, 5.167, 5.275], "neighbours": {"La": {"O": {"number": 6.704, "distance_angstrom": 2.581}, "N": {"number": 0.518, "distance_angstrom": 2.676}}, "Si": {"O": {"number": 3.567, "distance_angstrom": 1.633}, "N": {"number": 0.434, "distance_angstrom": 1.71}}, "Ta": {"O": {"number": 4.727, "distance_angstrom": 1.992}, "N": {"number": 0.703, "distance_angstrom": 2.007}}}, "small_cells": {"asked": 6, "relaxed": 6, "with_hse06": 6, "whose_relaxation_ended_early": 0, "with_crystalline_order": 0}, "run_times": ["a learned potential's quench at 7 K/ps in LAMMPS, 4 melts to a run, 4 runs (400 atoms): 3,141 to 3,198 s each on 4 vCPUs (AMD EPYC).", "a learned potential's quench of 6 small cells in LAMMPS (82 atoms): 239 s on 4 vCPUs (AMD EPYC).", "r²SCAN relaxation, 6 runs (81 to 82 atoms): 103 to 254 s each on 16 vCPUs (Intel Xeon).", "r²SCAN single point, 6 runs (81 to 82 atoms): 5 to 16 s each on 16 vCPUs (AMD EPYC, Intel Xeon).", "HSE06 single point, 6 runs (81 to 82 atoms): 23 to 39 s each on 16 vCPUs (Intel Xeon)."]}